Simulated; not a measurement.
{"formula": "Li3NiCoMnO6", "space_group": "C2", "property": "relaxed structure and ground state", "method": {"name": "r²SCAN0", "program": "dft", "in_general": "The crystal is relaxed with density functional theory in a plane-wave PAW code, using r²SCAN0, a hybrid of r²SCAN with a quarter of exact exchange, with spin. DFT starts from a learned potential's guess (PET-MAD or PET-OMat) where that lies near the starting structure, and from the starting structure too where the guess goes far. A few collinear magnetic orders are tried wherever a moment survives, and the relaxation keeps the starting symmetry unless such an order lowers it. All this is at 0 K, for perfectly ordered crystals, without zero-point energy, spin–orbit coupling, a Hubbard U or long-range dispersion forces. Here r²SCAN relaxes each crystal first and searches its magnetic orders. r²SCAN0 then relaxes it again on a coarser k-mesh, and its energy is corrected to the usual mesh by the change that r²SCAN shows between the two. In HSE06, where we tested it, that leaves an error of about 2 meV per atom in an insulator, and up to 20 in a metal. Where both functionals give a crystal no moments and a gap of over 0.15 eV, and r²SCAN shows that the coarser mesh displaces its structure, that is corrected in the same way.", "caveats": ["The hcp Co that was compared keeps the crystal's symmetry. In our tests in HSE06, a state of its d orbitals with lower symmetry lay up to 0.11 eV per atom below that, though still above fcc Co.", "Elemental Ni's magnetic order and energy are in doubt, since its d orbitals have several states. In our tests in HSE06, a ferromagnet of lower symmetry lay 0.05 eV per atom below the cubic one that was compared.", "If this gap lies between the filled and the empty d levels of Co, a hybrid may overstate it, since in pyrite HSE06 sets such levels over 1 eV farther apart than GW does (Zhang and Jiang, 2021, Front. Chem. 9, 747972).", "The real crystal has Ni, Co and Mn mixed on one site. This is an ordered model of it."]}, "structure": {"cell": {"a": 4.926, "b": 8.509, "c": 4.983, "beta": 109.44}, "sites": [["Li", "2a", 0, 0, 0], ["Li", "2a", 0, 0.3334, 0], ["Li", "2a", 0, 0.6692, 0], ["Ni", "2b", 0, 0.1669, 0.5], ["Co", "2b", 0, 0.8333, 0.5], ["Mn", "2b", 0, 0.4997, 0.5], ["O", "4c", 0.2208, 0.6648, 0.7246], ["O", "4c", 0.2462, 0.4908, 0.2791], ["O", "4c", 0.2487, 0.3449, 0.7235]], "relaxed_in": "r²SCAN0", "starting_structure": "a calculated one from the Materials Project", "before_relaxation": {"space_group": "C2", "cell": {"a": 5.041, "b": 8.854, "c": 5.12, "beta": 108.85}, "sites": [["Li", "2a", 0, 0, 0], ["Li", "2a", 0, 0.3322, 0], ["Li", "2a", 0, 0.6652, 0], ["Ni", "2b", 0, 0.1656, 0.5], ["Co", "2b", 0, 0.8304, 0.5], ["Mn", "2b", 0, 0.4996, 0.5], ["O", "4c", 0.2273, 0.658, 0.7309], ["O", "4c", 0.2406, 0.496, 0.2742], ["O", "4c", 0.2451, 0.3435, 0.7255]]}}, "values": {"volume_Å3_per_atom": 8.21, "density_g_per_cm3": 4.88, "formation_energy_eV_per_atom": -2.001, "band_gap_eV": 4.68, "least_direct_gap_eV": 4.79, "magnetic_order": "antiferromagnetic", "net_spin_moment_μB_per_formula_unit": 0.0, "largest_atomic_spin_moment_μB": 2.67}, "notes_on_the_results": {"notes": ["Relaxed Li₃NiCoMnO₆: space group C2, 12 atoms in the primitive cell, 8.21 Å³ per atom, 4.88 g/cm³", "Neighbours: Li1, Li2 and Li3 have 6 O at 2.01 to 2.16 Å [LiO₆ octahedron, angles 82 to 98°]. Ni has 6 O (4 at 2.03 and 2 at 2.04 Å) [NiO₆ octahedron, angles 83 to 96°]. Co has 6 O (2 at 1.91 and 4 at 1.92 Å) [CoO₆ octahedron, angles 83 to 93°]. Mn has 6 O (4 at 1.89 and 2 at 1.90 Å) [MnO₆ octahedron, angles 84 to 93°]. O1, O2 and O3 have 1 Mn at 1.89 to 1.90 Å, 1 Co at 1.91 to 1.92 Å, 3 Li at 2.01 to 2.16 Å and 1 Ni at 2.03 to 2.04 Å. The shortest Li–Li distance is 2.81 Å, Ni–Mn 2.83 Å, Co–Mn 2.84 Å, Ni–Co 2.84 Å, Li–Co 2.86 Å, Li–Ni 2.86 Å and Li–Mn 2.86 Å.", "Formation energy: −2.001 eV per atom, from bcc Li (space group Im-3m), fcc Ni (space group Fm-3m, antiferromagnetic in the lowest state that our search found in r²SCAN0, unlike the real metal), hcp Co (space group P6_3/mmc, antiferromagnetic in the lowest state that our search found in r²SCAN0, unlike the real metal), antiferromagnetic δ-Mn (space group Im-3m, not its usual form) and O₂ molecules.", "Magnetism: antiferromagnetic, with no net moment. Spins are opposed in 2/3 of the Mn–Ni pairs at 2.84 Å. The spins form alternating (100) layers, 2.3 Å apart. The moments within atomic spheres, whose radii are about 0.4 of each atom's shortest bond and so grow with it, are Ni ±1.72, Mn ±2.67, O1 ±0.05, O2 ±0.06, O3 ±0.04 μB. r²SCAN searched the magnetic orders from 18 collinear starts, and its best with opposed spins was then relaxed in r²SCAN0, as were parallel spins. In r²SCAN0 it lies 2.6 meV per Ni or Mn atom below them. In r²SCAN itself, the best order with opposed spins lies 6.8 meV per Ni or Mn atom below parallel spins.", "r²SCAN had relaxed the crystal to 8.32 Å³ per atom.", "The hcp Co that was compared keeps the crystal's symmetry. In our tests in HSE06, a state of its d orbitals with lower symmetry lay up to 0.11 eV per atom below that, though still above fcc Co. Elemental Ni's magnetic order and energy are in doubt, since its d orbitals have several states. In our tests in HSE06, a ferromagnet of lower symmetry lay 0.05 eV per atom below the cubic one that was compared.", "Band gap (r²SCAN0): 4.68 eV, indirect. The least direct gap is 4.79 eV. That is in the zone of the magnetic cell, which is twice as large as the crystal's primitive cell and folds its bands. If this gap lies between the filled and the empty d levels of Co, a hybrid may overstate it, since in pyrite HSE06 sets such levels over 1 eV farther apart than GW does (Zhang and Jiang, 2021, Front. Chem. 9, 747972). On this structure r²SCAN's gap is 1.79 eV, and its least direct gap is 1.84 eV."]}, "run_times": {"this_calculation": ["r²SCAN single point, 29 runs: from 4 s (12 atoms, 63 k-points, light settings) to 38 s (12 atoms, 100 k-points, spin-polarised) on 4 vCPUs, summing to 8.2 min.", "r²SCAN single point, 33 runs (spin-polarised): from 5 s (24 atoms, 32 k-points, light settings) to 34 s (24 atoms, 245 k-points) on 16 vCPUs, summing to 7.3 min.", "r²SCAN relaxation, 5 runs (spin-polarised): from 7 s (12 atoms, 100 k-points, 5 steps) to 43 s (12 atoms, 192 k-points, 9 steps) on 16 vCPUs, summing to 1.8 min.", "r²SCAN0 single point, 3 runs (spin-polarised): from 50 s (12 atoms, 4×4×4 k-mesh) to 81 s (24 atoms, 32 k-points) on 16 vCPUs, summing to 3.0 min.", "PBEsol+U single point, 4 runs (spin-polarised): from 5 s (12 atoms, 3×3×3 k-mesh) to 9 s (24 atoms, 12 k-points) on 4 vCPUs (AMD EPYC), summing to 28 s.", "r²SCAN0 single point, 3 runs (spin-polarised): from 2.6 min (12 atoms, 4×4×4 k-mesh) to 6.7 min (24 atoms, 32 k-points) on 16 vCPUs (AMD EPYC), summing to 12 min.", "PBEsol+U search for the lowest filling of the orbitals (12 atoms, 3×3×3 k-mesh, spin-polarised, light settings): 88 s on 4 vCPUs (AMD EPYC).", "r²SCAN0 relaxation, 2 runs (spin-polarised): 1.8 min (12 atoms, 4×4×4 k-mesh, 5 steps) and 5.6 min (24 atoms, 32 k-points, 6 steps) on 16 vCPUs (AMD EPYC).", "r²SCAN single point with band energies, 3 runs (24 atoms, 224 k-points, spin-polarised): from 24 s (bands at 10 k-points) to 39 s (bands at 124 k-points) on 16 vCPUs (AMD EPYC), summing to 91 s.", "r²SCAN0 single point with band energies (24 atoms, 40 k-points, bands at 8 k-points, spin-polarised): 2.8 min on 16 vCPUs (Intel Xeon).", "Together these used 10 vCPU-hours."]}}